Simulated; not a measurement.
{"formula": "Sr5Rh14B10", "space_group": "Fmmm", "property": "surface energy and work function", "of": {"face": "(0 0 1)", "termination": "half a plane of Rh, with Sr at 1.12 Å beneath it as cut"}, "method": {"name": "r²SCAN on a slab", "program": "dft", "known_error": "In our r²SCAN tests, work functions were 0.2 eV too low on average and up to 0.7 (37 faces of 16 crystals), and five elements' mean surface energies within 21% of measurement; compounds' are untested."}, "notes": ["The surface stress is rough: in our test on one face of a metal, it went from 0.8 to 1.9 N/m with the mesh and the thickness.", "The cut leaves half of one plane on each side, and a face that ends in a whole plane can have very different values.", "The slab is bare and stoichiometric. A learned potential (PET-OMat) chose its cut and starting positions, from which r²SCAN relaxed it. A reconstruction may have been missed, and no other thickness was tried."], "caution": "Some of these results are doubtful; see the notes after them.", "structure": {"cell": {"a": 5.607, "b": 9.872, "c": 28.833}, "sites": [["Sr", "4a", 0, 0, 0], ["Sr", "8i", 0, 0, 0.1044], ["Sr", "8i", 0, 0, 0.2111], ["Rh", "8f", 0.25, 0.25, 0.25], ["Rh", "8i", 0, 0, 0.3474], ["Rh", "8i", 0, 0, 0.4495], ["Rh", "16j", 0.25, 0.25, 0.0507], ["Rh", "16j", 0.25, 0.25, 0.1515], ["B", "8h", 0, 0.3339, 0], ["B", "16m", 0, 0.1653, 0.3989], ["B", "16m", 0, 0.1659, 0.2983]], "relaxed_in": "r²SCAN", "starting_structure": "a measured one from the Crystallography Open Database", "slab": {"atoms": 58, "thickness_A": 14.4, "surface_cell": {"a": 5.61, "b": 9.87, "gamma": 90.0}}}, "values": {"surface_energy_J_per_m2": 1.9, "work_function_eV": 3.16, "tensile_surface_stress_averaged_over_directions_N_per_m": 1.9, "outer_atoms_move_out_from_slab_middle_A": {"Rh": -0.21}}, "ground_state": {"method": "r²SCAN", "program": "dft", "energy_above_hull_meV_per_atom": 0, "magnetic_order": "none"}, "notes_on_the_results": {"notes": ["Those differ slightly, which adds to the error of any difference between the runs, and can by itself fail a check.", "The cut breaks 14.5 Rh–B (2.14 Å), 14.5 Rh–Rh (2.80 to 2.84 Å), 14.5 Sr–B (3.00 Å), 14.5 Sr–Rh (3.05 Å) and 7.2 Sr–Sr (3.59 Å) bonds per nm², for the two new faces together.", "Another cut of this face gives 2.02 J/m², as the mean of its two sides."]}, "run_times": {"this_property": ["The learned potential PET-OMat, first guess at the structure, which DFT may not use (29 atoms): 12 s on 4 vCPUs (AMD EPYC).", "The learned potential PET-OMat, screening and relaxations of candidate slabs, 4 runs: from 74 s (at most 112 atoms, 1 face) to 4.5 min (at most 112 atoms, 8 faces) on 16 vCPUs (AMD EPYC), summing to 11 min.", "r²SCAN relaxation in a fixed cell, 3 runs (cell with vacuum): from 97 s (58 atoms, 28 k-points, 5 steps) to 5.2 min (87 atoms, 21 k-points, 5 steps) on 16 vCPUs, summing to 8.8 min.", "r²SCAN single point, 7 runs: from 57 s (58 atoms, 60 k-points, cell with vacuum) to 9.7 min (87 atoms, 40 k-points, cell with vacuum) on 16 vCPUs, summing to 26 min.", "r²SCAN relaxation in a fixed cell (29 atoms, 49 k-points, cell with vacuum, 5 steps): 6.0 min on 16 vCPUs (Intel Xeon).", "r²SCAN single point (29 atoms, 100 k-points, cell with vacuum): 1.9 min on 16 vCPUs (Intel Xeon).", "Together these used 14 vCPU-hours.", "These runs were for 4 cuts of its faces together."]}}